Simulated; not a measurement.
{"formula": "C16H20Cl2FeMnN6O2", "space_group": "P-1", "property": "electric field gradients and quadrupole couplings", "method": {"name": "r²SCAN+rVV10", "program": "dft", "known_error": "In our tests on 74 crystals, none a known magnet or with a U, 83 quadrupole couplings lay typically 10% from the measured ones, but small ones can be far off, and in four salts with nearly degenerate d orbitals Fe's Mössbauer splittings were mostly 1.6 to 3 times too large."}, "notes": ["The gradients are for atoms at rest. Vzz is the tensor's principal value of largest size. A coupling is the size of eQVzz/h, for the isotope's tabulated quadrupole moment Q (Stone, IAEA, INDC(NDS)-0833, 2021). A site's number counts its element's sites in the structure's order.", "The gradients are those of the magnetic state, whose order, uneven filling of the orbitals or slight distortion can give a site a gradient or an asymmetry that the structure's symmetry forbids. Where it makes a site's atoms differ, the largest is given. An NQR line leaves out the hyperfine field of that order, which would split it.", "Our tests had no ²H, and no ¹⁴N in a molecule. Where water or a CH₃, NH₃ or NH₄ group turns, a measured coupling is an average, and can be far smaller.", "The remaining notes are on the crystal's structure and ground state.", "Without a U, the gap in r²SCAN+rVV10 of a compound with moments on an open d shell can be several times too narrow.", "r²SCAN+rVV10 can choose the wrong magnetic order, or give one to a crystal that really has none."], "caution": "Some of these results are doubtful; see the notes after them.", "values": {"sites": {"Mn": {"Vzz_1e21_V_per_m2": -2.11, "asymmetry": 0.28, "isotope": "55Mn", "quadrupole_coupling_size_MHz": 16.8, "highest_NQR_line_MHz": 4.97}, "Fe": {"Vzz_1e21_V_per_m2": 12.5, "asymmetry": 0.05}, "C1": {"Vzz_1e21_V_per_m2": -2.49, "asymmetry": 0.57}, "C2": {"Vzz_1e21_V_per_m2": 1.86, "asymmetry": 0.28}, "C3": {"Vzz_1e21_V_per_m2": 1.84, "asymmetry": 0.33}, "C4": {"Vzz_1e21_V_per_m2": -2.38, "asymmetry": 0.38}, "C5": {"Vzz_1e21_V_per_m2": 2.01, "asymmetry": 0.34}, "C6": {"Vzz_1e21_V_per_m2": 1.86, "asymmetry": 0.3}, "C7": {"Vzz_1e21_V_per_m2": 3.61, "asymmetry": 0.37}, "C8": {"Vzz_1e21_V_per_m2": 1.66, "asymmetry": 0.25}, "O": {"Vzz_1e21_V_per_m2": -12.4, "asymmetry": 0.82, "isotope": "17O", "quadrupole_coupling_size_MHz": 7.65, "highest_NQR_line_MHz": 2.08}, "N1": {"Vzz_1e21_V_per_m2": -8.29, "asymmetry": 0.92, "isotope": "14N", "quadrupole_coupling_size_MHz": 4.1, "highest_NQR_line_MHz": 4.01}, "N2": {"Vzz_1e21_V_per_m2": -6.03, "asymmetry": 0.32, "isotope": "14N", "quadrupole_coupling_size_MHz": 2.98, "highest_NQR_line_MHz": 2.48}, "N3": {"Vzz_1e21_V_per_m2": -5.94, "asymmetry": 0.68, "isotope": "14N", "quadrupole_coupling_size_MHz": 2.93, "highest_NQR_line_MHz": 2.7}, "H1": {"Vzz_1e21_V_per_m2": 3.49, "asymmetry": 0.11, "isotope": "2H", "quadrupole_coupling_size_MHz": 0.241, "highest_NQR_line_MHz": 0.188}, "H2": {"Vzz_1e21_V_per_m2": 2.94, "asymmetry": 0.06, "isotope": "2H", "quadrupole_coupling_size_MHz": 0.203, "highest_NQR_line_MHz": 0.155}, "H3": {"Vzz_1e21_V_per_m2": 2.97, "asymmetry": 0.05, "isotope": "2H", "quadrupole_coupling_size_MHz": 0.205, "highest_NQR_line_MHz": 0.157}, "H4": {"Vzz_1e21_V_per_m2": 2.76, "asymmetry": 0.06, "isotope": "2H", "quadrupole_coupling_size_MHz": 0.191, "highest_NQR_line_MHz": 0.146}, "H5": {"Vzz_1e21_V_per_m2": 2.95, "asymmetry": 0.05, "isotope": "2H", "quadrupole_coupling_size_MHz": 0.204, "highest_NQR_line_MHz": 0.155}, "H6": {"Vzz_1e21_V_per_m2": 3.29, "asymmetry": 0.12, "isotope": "2H", "quadrupole_coupling_size_MHz": 0.227, "highest_NQR_line_MHz": 0.177}, "H7": {"Vzz_1e21_V_per_m2": 2.9, "asymmetry": 0.06, "isotope": "2H", "quadrupole_coupling_size_MHz": 0.2, "highest_NQR_line_MHz": 0.153}, "H8": {"Vzz_1e21_V_per_m2": 2.69, "asymmetry": 0.09, "isotope": "2H", "quadrupole_coupling_size_MHz": 0.186, "highest_NQR_line_MHz": 0.144}, "H9": {"Vzz_1e21_V_per_m2": 2.86, "asymmetry": 0.09, "isotope": "2H", "quadrupole_coupling_size_MHz": 0.198, "highest_NQR_line_MHz": 0.153}, "H10": {"Vzz_1e21_V_per_m2": 2.62, "asymmetry": 0.06, "isotope": "2H", "quadrupole_coupling_size_MHz": 0.181, "highest_NQR_line_MHz": 0.139}, "Cl": {"Vzz_1e21_V_per_m2": 4.96, "asymmetry": 0.41, "Vzz_axis": "at 46° to the line to its nearest atom, an H", "isotope": "35Cl", "quadrupole_coupling_size_MHz": 9.8, "highest_NQR_line_MHz": 5.04}}}, "structure": {"cell": {"a": 5.793, "b": 6.982, "c": 12.224, "alpha": 98.88, "beta": 101.3, "gamma": 103.2}, "sites": [["Mn", "1a", 0, 0, 0], ["Fe", "1f", 0.5, 0, 0.5], ["C", "2i", 0.023, 0.3718, 0.8701], ["C", "2i", 0.2726, 0.1827, 0.478], ["C", "2i", 0.3069, 0.707, 0.4783], ["C", "2i", 0.3445, 0.7952, 0.1594], ["C", "2i", 0.3505, 0.133, 0.3764], ["C", "2i", 0.389, 0.8001, 0.5966], ["C", "2i", 0.4748, 0.3642, 0.6871], ["C", "2i", 0.4837, 0.2808, 0.5682], ["O", "2i", 0.1202, 0.8695, 0.8493], ["N", "2i", 0.0966, 0.5529, 0.2088], ["N", "2i", 0.1226, 0.7792, 0.0971], ["N", "2i", 0.331, 0.6622, 0.2264], ["H", "2i", 0.0127, 0.7343, 0.8148], ["H", "2i", 0.0862, 0.1488, 0.4864], ["H", "2i", 0.1198, 0.6409, 0.4307], ["H", "2i", 0.2173, 0.429, 0.9064], ["H", "2i", 0.2318, 0.0574, 0.294], ["H", "2i", 0.2773, 0.8411, 0.8787], ["H", "2i", 0.2743, 0.8177, 0.6555], ["H", "2i", 0.3026, 0.2895, 0.7044], ["H", "2i", 0.5127, 0.8988, 0.1581], ["H", "2i", 0.5107, 0.4747, 0.2999], ["Cl", "2i", 0.4061, 0.2456, 0.076]], "relaxed_in": "r²SCAN+rVV10", "starting_structure": "a measured one from the Crystallography Open Database"}, "ground_state": {"method": "r²SCAN+rVV10", "program": "dft", "energy_above_hull_meV_per_atom": 219, "magnetic_order": "ferromagnetic", "kind_of_order_is_decided_in_this_method": false}, "notes_on_the_results": {"notes": ["By Löwdin's projections, Cl's p orbital along the axis of Vzz holds 1.84 electrons, and the two across it 1.93 each on average. These counts move charge from anions to cations, so they compare only between sites with like neighbours, and to about 0.03 electron. In our tests an imbalance of under 0.2 electron followed the gradient poorly.", "Where the asymmetry is near 1, Vzz's sign and axis say little.", "The remaining notes are on the crystal's structure and ground state.", "Its volume ends 6% smaller than in the measured structure from which it began. The calculation leaves out thermal and zero-point expansion.", "The magnetic order is undecided, since the lowest states are too close to rank with confidence."]}, "run_times": {"this_property": ["r²SCAN+rVV10 single point with electric field gradients (48 atoms, 120 k-points, spin-polarised): 65 s on 16 vCPUs (AMD EPYC).", "r²SCAN+rVV10 single point (48 atoms, 120 k-points, spin-polarised): 96 s on 16 vCPUs (AMD EPYC).", "Together these used 43 vCPU-minutes."]}}